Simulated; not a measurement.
{"formula": "Ti3Fe2Co", "space_group": "P-3m1", "property": "orbital make-up of the electronic states", "method": {"name": "r²SCAN, with Löwdin's projections of the states", "program": "our DFT code", "known_error": "In our tests on 61 crystals, our DFT code and VASP agreed within 0.05 eV on a centre and 1 point on a share nine times in ten, but another choice of orbitals often changes a share by 10 to 60% of itself, and typically moves a centre by 0.1 eV, or by 0.3 for an early metal's d and 0.7 for a metal's p."}, "notes": ["Our DFT code projects the states on free atoms' orbitals, made orthogonal by Löwdin's method, and our own script averages over energy, so counts and shares are approximate.", "A shell's centre is the mean energy of the middle 80% of its filled states, over all its element's atoms, and its marks are the means around their 10% and 90% points. Its count includes its share of the bonds, so a formally empty shell has one too.", "Energies are from the Fermi level, and states are counted down to −12 eV, or −17 for Ti 3d. A shell may have gaps between its marks, so its centre is a mean and needn't be a level. Weight in a distant band can pull a mark far out, and the centre too.", "Densities of states are of both spins, and are converged to about 5%, except beside narrow peaks and in dips. Those at the Fermi level are averaged over about 0.1 eV, so beside a steep edge they take in its tail.", "The rest of the states lies in shells that aren't named, such as most elements' outer s, or in no orbital, as between the atoms. Most metals' empty p shells aren't projected on, so their neighbours' counts and shares take in part of that weight.", "The remaining notes are on the crystal's structure and ground state.", "r²SCAN puts the magnetic metals Cr, Fe and Co too low in energy beside many of their compounds, so one that has been made can seem unstable, most of all where that element is among its competing phases.", "r²SCAN can give a metal moments that are too large, or that the real one lacks, and can choose the wrong order."], "values": {"filled_shells": {"Ti 3d": {"electrons_per_atom": 2.9, "centre_eV": -2.18, "lower_mark_eV": -3.8, "upper_mark_eV": -0.8}, "Fe 3d": {"electrons_per_atom": 6.9, "centre_eV": -1.87, "lower_mark_eV": -3.3, "upper_mark_eV": -0.7}, "Co 3d": {"electrons_per_atom": 7.8, "centre_eV": -2.46, "lower_mark_eV": -3.7, "upper_mark_eV": -1.1}}, "states_at_the_fermi_level_per_eV_per_atom": 0.4, "mean_states_per_eV_per_atom_in_ranges_from_the_fermi_level": {"−1.5 to 0 eV": 1.11, "−0.3 to 0 eV": 0.5, "0 to 0.3 eV": 0.42, "0 to 1.5 eV": 0.96}, "shares_at_the_fermi_level_percent": {"Ti 3d": 38, "Fe 3d": 28, "Co 3d": 8, "the rest": 26}, "states_at_the_fermi_level_per_eV_per_atom_of_its_element": {"Ti 3d": 0.3, "Fe 3d": 0.34, "Co 3d": 0.19}}, "structure": {"cell": {"a": 4.205, "c": 10.304}, "sites": [["Ti", "2c", 0, 0, 0.2478], ["Ti", "2d", "1/3", "2/3", 0.0818], ["Ti", "2d", "1/3", "2/3", 0.5837], ["Fe", "1a", 0, 0, 0], ["Fe", "1b", 0, 0, 0.5], ["Fe", "2d", "1/3", "2/3", 0.8326], ["Co", "2d", "1/3", "2/3", 0.3329]], "relaxed_in": "r²SCAN", "starting_structure": "a calculated one from the Alexandria database"}, "ground_state": {"method": "r²SCAN", "program": "our DFT code", "energy_above_hull_meV_per_atom": 4, "magnetic_order": "ferrimagnetic"}, "notes_on_the_results": {"notes": ["Within 1.5 eV of the Fermi level the density of states, per eV and atom and averaged over about 0.1 eV, is highest (2.01) at +1.45 eV. Within 1.5 eV of the Fermi level it is lowest (0.40) at +0.05 eV."]}, "run_times": {"this_property": ["Our DFT code, r²SCAN single point with density of states (12 atoms, 400 k-points, 2,268-point k-mesh for the density of states, spin-polarised): 55 s on 16 vCPUs (AMD EPYC)."]}}